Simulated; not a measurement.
{"material": "amorphous Hf₅₅Nb₄₀Zr₅ oxide", "family": "amorphous high-κ oxides", "design": {"base": "Hf", "second": "Zr", "second_percent": 5, "third": "Nb", "third_percent": 40, "fourth": null, "fourth_percent": 0, "nitrogen": 0}, "nominal_atomic_percent": {"Hf": 17.19, "Nb": 12.5, "O": 68.75, "Zr": 1.56}, "method": "One cell of this glass, which learned potentials quenched from the melt and DFT then relaxed. One cell's values scatter about the glass's. Springs kept the hot anions from pairing. So fast a quench leaves more disorder than a real glass has, and the composition may really crystallise or unmix. VASP then calculated the cells in r²SCAN+rVV10 at one k-point, without spin. A cell counts as relaxed if no force is over 0.15 eV/Å. A learned potential proposes how the ions follow a strain or a field, and directions in which it slides are pinned. That can leave one cell's modulus a fifth too high. The moduli are Voigt's averages, an upper bound. Neighbours are counted within 1.32 times the cation's usual distance to its three nearest anions, and their means are over the cations. The mean bond length averages each kind of bond's median. The formation energy is from the elements' crystals and molecules, whose runs had their own cutoff and k-meshes, with no correction. The electrons' responses are plain r²SCAN's. The spectrum is of independent electrons on a finer mesh, with the empty bands raised by HSE06's shift. Tauc's line is fitted where α is 30,000 to 200,000 per cm, and no gap is given where it ends well below the cells' lowest transitions. The index is at 633 nm, from ε∞ in a finite field, with that spectrum's dispersion.", "check_against_measurements": {"summary": "Against measurements on dense films and bulk glasses of oxides and oxynitrides, this method's mean error, and its root-mean-square error in a change, were: density 1% low and 5% (45 cases); Young's modulus 18% low and 21% (29 cases); index 1% high and 3% (34 cases); dielectric constant κ 3% low and 37% (76 cases); Tauc gap 13% low and 23% (31 cases, and 1 with no value). Over amorphous materials of all sorts, they were 1% high and 2% for 50 bond lengths, and 1% high and 13% for 53 coordination numbers. No formation energy or thermal conductivity was compared.", "properties": {"density": {"bar": "met", "least_change_taken_as_resolved": "12%"}, "Young's modulus": {"bar": "missed, with an error in a change of 21% (23% among films), against a bar of 11% and 64% for predicting no change", "least_change_taken_as_resolved": "26%"}, "refractive index": {"bar": "missed, with an error in a change of 4.1% among films, against a bar of 3.5% and 19% for predicting no change", "least_change_taken_as_resolved": "7%"}, "dielectric constant κ": {"bar": "missed, with an error in a change of 37% (45% among films), against a bar of 15% and 90% for predicting no change", "least_change_taken_as_resolved": "57%"}, "Tauc gap": {"bar": "missed, with an error in a change of 23%, against a bar of 9% and 39% for predicting no change", "least_change_taken_as_resolved": "26%"}, "mean bond length": {"bar": "missed, with an error in a change of 2.7% among films, against a bar of 2% and 22% for predicting no change", "least_change_taken_as_resolved": "4%"}, "mean coordination number": {"bar": "missed, with an error in a change of 13% (15% among films), against a bar of 10% and 69% for predicting no change", "least_change_taken_as_resolved": "17%"}}}, "atoms_in_the_cell": {"Hf": 17, "Nb": 12, "O": 66, "Zr": 1}, "density_g_per_cm3": 7.451, "youngs_modulus_gpa": 120.82, "mean_coordination": 6.233, "mean_bond_length_angstrom": 2.061, "formation_energy_ev_per_atom": -3.348, "static_dielectric_constant": 23.047, "refractive_index": 2.207, "tauc_gap_ev": 4.321, "bulk_modulus_gpa": 113.655, "shear_modulus_gpa": 45.667, "electronic_dielectric_constant": 4.67, "hse06_gap_between_levels_at_gamma_ev": 4.009, "failures": [], "structure_from_the_learned_potential": {"cubic_cell_side_angstrom": 10.562, "positions_angstrom": {"Hf": [[8.416, 5.859, 6.954], [8.767, 2.096, 7.757], [8.71, 1.708, 0.354], [3.481, 9.028, 8.723], [6.145, 10.199, 10.379], [9.856, 3.995, 3.286], [4.498, 4.663, 9.166], [7.749, 6.769, 3.934], [1.95, 6.361, 0.195], [6.878, 3.145, 4.371], [9.016, 4.798, 9.862], [7.959, 9.081, 6.79], [0.649, 7.43, 6.533], [1.235, 4.245, 6.775], [2.103, 9.473, 3.67], [2.843, 1.779, 4.722], [6.48, 4.736, 1.413]], "Nb": [[1.356, 6.055, 3.551], [10.088, 1.157, 5.124], [6.577, 7.345, 9.166], [5.5, 1.437, 7.472], [4.801, 7.898, 1.672], [0.363, 9.386, 9.131], [4.181, 2.409, 1.658], [0.936, 1.272, 1.979], [1.241, 1.756, 9.442], [4.162, 5.456, 5.572], [9.607, 7.289, 1.386], [7.442, 10.155, 3.162]], "O": [[5.814, 9.285, 2.805], [4.806, 5.232, 7.305], [8.912, 2.665, 4.52], [3.082, 5.706, 3.84], [2.111, 2.246, 0.577], [0.992, 7.288, 1.961], [8.927, 0.396, 6.464], [10.398, 0.595, 8.477], [9.849, 2.53, 1.838], [1.256, 0.299, 5.19], [4.723, 7.401, 8.947], [1.029, 4.699, 2.301], [0.395, 4.901, 4.863], [7.626, 5.198, 5.261], [8.297, 5.988, 0.913], [6.918, 7.316, 7.15], [3.573, 2.943, 3.323], [2.607, 5.2, 9.325], [3.703, 10.358, 4.588], [9.967, 2.851, 9.516], [4.529, 3.936, 0.629], [7.269, 8.718, 4.755], [7.577, 1.223, 9.239], [7.248, 9.174, 8.804], [10.555, 0.685, 0.326], [0.806, 2.252, 3.768], [8.334, 6.452, 8.947], [9.174, 7.399, 5.75], [10.443, 5.725, 7.444], [10.415, 2.62, 6.567], [6.728, 1.067, 3.959], [9.239, 0.058, 3.894], [9.784, 8.631, 7.828], [3.478, 8.258, 2.963], [1.185, 7.897, 4.629], [2.137, 0.095, 9.286], [1.916, 2.905, 8.232], [2.693, 3.572, 5.679], [6.179, 6.497, 2.522], [9.878, 8.558, 10.542], [7.683, 0.211, 1.279], [6.266, 10.227, 6.529], [5.235, 4.115, 4.91], [0.641, 10.07, 2.435], [3.97, 8.789, 6.835], [9.593, 6.177, 3.203], [0.037, 5.784, 0.001], [8.495, 8.312, 2.496], [1.607, 8.778, 7.661], [6.525, 8.2, 0.369], [6.993, 2.307, 6.579], [5.001, 2.795, 8.674], [5.132, 1.042, 0.898], [8.337, 4.078, 7.989], [4.165, 1.56, 6.309], [2.722, 0.805, 2.586], [7.798, 3.515, 0.342], [1.884, 8.141, 9.942], [2.244, 6.067, 6.433], [6.158, 5.52, 10.017], [5.919, 3.05, 2.473], [3.811, 6.467, 1.019], [4.913, 0.028, 8.783], [7.847, 4.392, 2.967], [4.317, 9.176, 0.321], [5.119, 6.973, 5.068]], "Zr": [[5.074, 9.057, 5.301]]}}, "structure_relaxed_by_dft": {"cubic_cell_side_angstrom": 10.569, "positions_angstrom": {"Hf": [[8.408, 5.864, 6.958], [8.767, 2.109, 7.763], [8.72, 1.718, 0.354], [3.492, 9.027, 8.756], [6.168, 10.218, 10.378], [9.861, 4.01, 3.284], [4.499, 4.698, 9.185], [7.76, 6.775, 3.937], [1.947, 6.355, 0.209], [6.885, 3.153, 4.381], [9.007, 4.805, 9.869], [7.971, 9.108, 6.786], [0.644, 7.421, 6.528], [1.232, 4.241, 6.796], [2.103, 9.485, 3.668], [2.853, 1.772, 4.732], [6.485, 4.742, 1.411]], "Nb": [[1.368, 6.054, 3.568], [10.096, 1.165, 5.121], [6.595, 7.36, 9.168], [5.511, 1.452, 7.487], [4.812, 7.901, 1.672], [0.365, 9.372, 9.13], [4.198, 2.417, 1.668], [0.934, 1.283, 1.985], [1.24, 1.741, 9.45], [4.156, 5.447, 5.569], [9.616, 7.289, 1.387], [7.442, 10.156, 3.154]], "O": [[5.804, 9.28, 2.823], [4.779, 5.253, 7.31], [8.925, 2.67, 4.519], [3.101, 5.697, 3.813], [2.093, 2.239, 0.591], [0.985, 7.291, 1.964], [8.942, 0.405, 6.481], [10.402, 0.59, 8.498], [9.841, 2.526, 1.853], [1.262, 0.304, 5.184], [4.733, 7.38, 8.973], [1.032, 4.712, 2.29], [0.392, 4.897, 4.859], [7.63, 5.193, 5.256], [8.299, 5.987, 0.919], [6.922, 7.33, 7.152], [3.563, 2.947, 3.324], [2.592, 5.22, 9.311], [3.708, 10.344, 4.601], [9.957, 2.858, 9.525], [4.537, 3.937, 0.614], [7.278, 8.722, 4.759], [7.575, 1.234, 9.24], [7.267, 9.19, 8.801], [10.561, 0.704, 0.333], [0.803, 2.265, 3.779], [8.347, 6.469, 8.951], [9.173, 7.39, 5.743], [10.441, 5.717, 7.437], [10.418, 2.623, 6.577], [6.742, 1.073, 3.945], [9.224, 0.042, 3.919], [9.795, 8.634, 7.806], [3.456, 8.261, 2.923], [1.196, 7.901, 4.632], [2.14, 0.081, 9.277], [1.913, 2.907, 8.252], [2.684, 3.565, 5.694], [6.189, 6.51, 2.512], [9.89, 8.567, 10.544], [7.69, 0.22, 1.279], [6.283, 10.244, 6.524], [5.236, 4.085, 4.945], [0.629, 10.086, 2.439], [3.99, 8.793, 6.87], [9.602, 6.182, 3.202], [0.023, 5.81, 10.554], [8.487, 8.313, 2.49], [1.617, 8.73, 7.687], [6.545, 8.221, 0.365], [7.011, 2.312, 6.577], [5.018, 2.832, 8.663], [5.129, 1.037, 0.895], [8.329, 4.093, 7.999], [4.184, 1.565, 6.308], [2.721, 0.798, 2.613], [7.798, 3.515, 0.352], [1.893, 8.148, 9.976], [2.234, 6.064, 6.401], [6.19, 5.522, 10.023], [5.914, 3.058, 2.487], [3.825, 6.463, 0.997], [4.927, 0.036, 8.79], [7.848, 4.402, 2.969], [4.334, 9.18, 0.307], [5.117, 6.962, 5.06]], "Zr": [[5.084, 9.05, 5.326]]}}, "run_times": ["melt and quench on the learned potential PET-MAD-S 1.6 (with VASP's single points, to correct its pressure), 6 runs (96 to 103 atoms): 6,189 to 7,467 s each on 4 vCPUs (AMD EPYC).", "r²SCAN+rVV10 relaxation in VASP, 6 runs (96 to 103 atoms): 361 to 1,693 s each on 16 vCPUs (AMD EPYC, Intel Xeon).", "r²SCAN response to a field in VASP, 4 runs (96 to 103 atoms): 2,365 to 3,144 s each on 16 vCPUs (AMD EPYC).", "r²SCAN response to a field in VASP (again, by damped steps, as the Born charges had missed their sum rule) (99 atoms): 2,272 s on 16 vCPUs (Intel Xeon).", "r²SCAN+rVV10 force constants in VASP, 4 runs (96 to 103 atoms): 506 to 964 s each on 16 vCPUs (AMD EPYC, Intel Xeon).", "r²SCAN+rVV10 elastic constants in VASP, 6 runs (96 to 103 atoms): 1,247 to 2,932 s each on 16 vCPUs (AMD EPYC, Intel Xeon).", "HSE06 levels in VASP, 4 runs (96 to 103 atoms): 175 to 349 s each on 16 vCPUs (AMD EPYC, Intel Xeon).", "r²SCAN optical spectrum in VASP, 4 runs (96 to 103 atoms): 988 to 1,386 s each on 16 vCPUs (AMD EPYC, Intel Xeon)."]}